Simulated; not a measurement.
{"formula": "InF3", "space_group": "R-3c", "property": "the gap in a hybrid whose share of exact exchange follows the crystal's screening", "method": {"name": "a dielectric-dependent hybrid, starting from the crystal as relaxed in r²SCAN", "program": "dft", "run_in": "DD-r²SCANH with spin–orbit coupling", "in_general": "DD-r²SCANH is r²SCAN with a share 1/ε∞ of exact exchange at every range. Elements beyond Ni bring spin–orbit coupling, except beside some lanthanides. Zero-point motion, narrowing wide gaps by up to 1 eV, is omitted. Allowing for both, over 39 solids (Riemelmoser et al., 2026, Nat. Commun. 17, 8323) its mean error was 0.1 eV for gaps under 4.5 eV and 0.4 above. HSE06 rivals it only below 2 eV. The DFT code gives the permittivity and the levels, and our own scripts find the band edges among them.", "caveats": ["This hybrid has no fitted number, but its authors chose r²SCAN as its base by agreement with measured band gaps, and this crystal may have been among those compared."]}, "notes": ["The DFT code calculated the crystal as relaxed in r²SCAN, with no atom moved, in the dielectric-dependent hybrid DD-r²SCANH, which here is r²SCAN with 44.9% exact exchange at every range."], "values": {"band_gap_by_DD-r²SCANH_in_eV": 9.85, "excess_of_the_least_direct_gap_over_the_band_gap_by_DD-r²SCANH_in_eV": 0, "electronic_permittivity_by_r²SCAN": 2.23}, "structure": {"cell": {"a": 5.296, "c": 14.602}, "sites": [["In", "6b", 0, 0, 0], ["F", "18e", 0.3671, 0, 0.25]], "relaxed_in": "r²SCAN", "starting_structure": "a measured one from the Crystallography Open Database"}, "notes_on_the_results": {"notes": ["That share is the inverse of the electronic permittivity, which by perturbation theory in r²SCAN is 2.23, the mean of the principal values 2.21, 2.21 and 2.26.", "Band gap in DD-r²SCANH, with spin–orbit coupling: 9.85 eV, direct, at Γ. Without the coupling the band gap is 9.86 eV, and indirect."]}, "run_times": {"this_calculation": ["r²SCAN DFPT permittivity and Born charges with their ground state (8 atoms, 108 k-points): 36 s on 4 vCPUs (AMD EPYC).", "r²SCAN-based global hybrid single point with band energies (8 atoms, 50 k-points, bands at 3 k-points): 25 s on 16 vCPUs (AMD EPYC).", "r²SCAN+SOC single point with band energies (8 atoms, 4×4×4 k-mesh, with a search for the band edges over many further k-points): 14 s on 16 vCPUs (AMD EPYC).", "r²SCAN-based global hybrid+SOC single point with band energies (8 atoms, 50 k-points, bands at 1 k-point): 43 s on 16 vCPUs (AMD EPYC).", "Together these used 24 vCPU-minutes."]}}